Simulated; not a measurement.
{"formula": "K2AgMnBr6", "space_group": "C2/m", "property": "relaxed structure and formation energy", "method": {"name": "r²SCAN+U+rVV10 (U = 1.7 eV on Mn)", "program": "dft", "known_error": "On oxides and halides with a U in our tests, it missed measured formation enthalpies by 0.03 eV per atom and volumes by 2% on average. Its competing phases and elements may have used any of our builds. Put on one zero, their energies agreed within 0.13 meV per atom in nine of ten, but about one magnetic run in fifty ended in another state."}, "notes": ["The hull is built from a list of measured and predicted phases of these elements, in the same method. Most of those were relaxed by a learned potential and then loosely by DFT, which in a few left the potential's cell as it was.", "The energies of the metals with a U, and of O₂, F₂ and Cl₂, each have a shift that is fitted to measured formation enthalpies.", "The states at the Fermi level are averaged over about 0.1 eV.", "A label such as Br1 counts that element's sites, in the structure's order.", "The formation energy is relative to bcc K, fcc Ag, Mn's fitted energy and solid Br₂.", "Our list of phases has no other structure of this formula, so none was compared.", "r²SCAN+U+rVV10 can choose the wrong magnetic order, or give one to a crystal that really has none."], "caution": "Some of these results are doubtful; see the notes after them.", "structure": {"cell": {"a": 12.665, "b": 7.382, "c": 7.596, "beta": 125.13}, "sites": [["K", "4i", 0.2466, 0, 0.7401], ["Ag", "2a", 0, 0, 0], ["Mn", "2d", 0, 0.5, 0.5], ["Br", "4i", 0.2519, 0, 0.1733], ["Br", "8j", 0.0422, 0.2559, 0.3036]], "relaxed_in": "r²SCAN+U+rVV10 (U = 1.7 eV on Mn)", "before_relaxation": {"source": "a calculated one from the Open Quantum Materials Database", "space_group": "C2/m", "cell": {"a": 12.776, "b": 7.467, "c": 7.687, "beta": 124.54}, "sites": [["K", "4i", 0.2474, 0, 0.7414], ["Ag", "2a", 0, 0, 0], ["Mn", "2d", 0, 0.5, 0.5], ["Br", "4i", 0.2518, 0, 0.1781], ["Br", "8j", 0.0405, 0.2612, 0.3097]]}}, "values": {"formation_energy_eV_per_atom": -1.267, "energy_above_hull_meV_per_atom": 25, "band_gap_eV": 0.0, "states_at_fermi_level_per_eV_per_atom": 0.12, "unenhanced_sommerfeld_coefficient_mJ_per_K2_per_mol_of_atoms": 0.29, "density_g_per_cm3": 4.12, "volume_Å3_per_atom": 29.04, "magnetic_order": "ferromagnetic", "kind_of_order_is_decided_in_this_method": true, "net_moment_μB_per_formula_unit": 4.0, "dimensions_of_bonding": 3, "is_polar": false, "nearest_neighbours_Å": {"Mn–Br": 2.58, "Ag–Br": 2.66, "K–Br": 3.25}, "neighbours": {"K": "9 Br at 3.25 to 3.96 Å [2 more Br at 4.14 Å]", "Ag": "6 Br (2 at 2.66 and 4 at 2.78 Å) [AgBr₆ octahedron, angles 85 to 95°]", "Mn": "6 Br (4 at 2.58 and 2 at 2.66 Å) [MnBr₆ octahedron]", "Br1": "1 Mn at 2.66 Å, 1 Ag at 2.66 Å (Mn–Br–Ag 154°) and 3 K (1 at 3.25 and 2 at 3.75 Å)", "Br2": "1 Mn at 2.58 Å, 1 Ag at 2.78 Å (Mn–Br–Ag 161°) and 3 K (1 at 3.37, 1 at 3.40 and 1 at 3.96 Å)"}, "lowest_mixture_of_other_formulas": [{"formula": "KAgBr3", "space_group": "Pnma", "share_of_atoms": 0.5, "formation_energy_eV_per_atom": -1.013, "structure_is_from": "Alexandria"}, {"formula": "KMnBr3", "space_group": "Pnma", "share_of_atoms": 0.5, "formation_energy_eV_per_atom": -1.572, "structure_is_from": "the Materials Project"}], "energy_above_that_mixture_meV_per_atom": 25}, "notes_on_the_results": {"notes": ["DFT reaches this structure both by itself and after a learned potential has taken the relaxation's first steps. No distortion of lower symmetry was looked for, except any that an order of spins or orbitals brings, so the crystal may be unstable against one.", "Through its 6 Br, Ag shares corners with 6 Mn. Through its 6 Br, Mn shares corners with 6 Ag. That count leaves out K.", "Occupations of the d shells' natural orbitals, out of 1 for each spin, with U = 1.7 eV on Mn: Mn, majority 1.00 × 3, 0.95, 0.91 and minority 0.15, 0.13, 0.04 × 3.", "The electrons with a U may settle in several states, and this is the lowest that a search found in this cell.", "Its electrons could fill whole bands, but these overlap the next by at least 0.92 eV.", "The crystal comes out as a metal with its U, which suits insulators: a U favours moments, and an order of charges or orbitals that would open a gap can be missed."]}, "run_times": {"relaxation_and_ground_state": ["The learned potential PET-OMat, first guess at the structure, which DFT may not use (10 atoms): 14 s on 4 vCPUs (Intel Xeon).", "r²SCAN+U+rVV10 single point, 6 runs (10 atoms, spin-polarised): from 12 s (16 k-points, light settings) to 36 s (36 k-points) on 4 vCPUs (Intel Xeon), summing to 2.8 min.", "r²SCAN+U+rVV10 single point, 20 runs (spin-polarised): from 4 s (10 atoms, 72 k-points, light settings) to 35 s (20 atoms, 32 k-points, light settings) on 16 vCPUs, summing to 4.5 min.", "r²SCAN+U+rVV10 search for the lowest filling of the orbitals, 4 runs (spin-polarised, light settings): from 29 s (10 atoms, 2×2×2 k-mesh) to 2.0 min (20 atoms, 4 k-points) on 4 vCPUs (Intel Xeon), summing to 3.7 min.", "r²SCAN+U+rVV10 relaxation, 10 runs (spin-polarised): from 7 s (10 atoms, 48 k-points, 4 steps) to 2.6 min (20 atoms, 150 k-points, 3 steps) on 16 vCPUs, summing to 11 min.", "r²SCAN+U+rVV10 single point with band energies, 3 runs (10 atoms, 300 k-points, spin-polarised): from 39 s (bands at 55 k-points) to 67 s (bands at 45 k-points) on 16 vCPUs (Intel Xeon), summing to 2.6 min.", "Together these used 5.3 vCPU-hours."]}}